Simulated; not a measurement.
{"formula": "K3NaIr2O9", "space_group": "P6_3/mmc", "property": "band gap", "method": {"name": "HSE06, without phonons or spin–orbit coupling", "program": "dft", "known_error": "In our one test on a magnet of a 4d or 5d metal HSE06's gap was about 2 eV wider than the measured one, and in 44 magnetic insulators of 3d metals it missed by 0.7 eV on average."}, "notes": ["HSE06 with spin–orbit coupling isn't set up here for magnets.", "Spin–orbit coupling, which is left out, may change this gap.", "An atomic sphere holds only a third to three quarters of a 4d or 5d ion's spin.", "The remaining notes are on the crystal's structure and ground state.", "Without a U, r²SCAN can turn an insulating oxide or halide with moments into a metal.", "The magnetic orders were compared without spin–orbit coupling, which is strong on Ir, and can change which is lowest.", "r²SCAN can give a metal moments that are too large, or that the real one lacks, and can choose the wrong order."], "caution": "Some of these results are doubtful; see the notes after them.", "values": {"band_gap_eV": 0.72, "gap_type": "indirect", "valence_top_at": "K", "conduction_bottom_at": "L", "least_direct_gap_eV": 0.79, "least_direct_gap_at": "M", "band_gap_with_spin_orbit_eV": null, "sizes_of_the_largest_moments_within_atomic_spheres_μB": {"Ir": 0.62, "O": 0.3}}, "structure": {"cell": {"a": 5.96, "c": 14.389}, "sites": [["K", "2b", 0, 0, 0.25], ["K", "4f", "1/3", "2/3", 0.1016], ["Na", "2a", 0, 0, 0], ["Ir", "4f", "1/3", "2/3", 0.6517], ["O", "6h", 0.5286, 0.0572, 0.25], ["O", "12k", 0.1805, 0.361, 0.5905]], "relaxed_in": "r²SCAN", "starting_structure": "a guess, made by putting other elements into another crystal's structure, and relaxing or resizing it with learned potentials"}, "ground_state": {"method": "r²SCAN", "program": "dft", "energy_above_hull_meV_per_atom": 0, "band_gap_eV": 0.0, "band_gap_with_spin_orbit_eV": 0.0, "magnetic_order": "antiferromagnetic"}, "notes_on_the_results": {"notes": ["HSE06 can hold up moments and open a false gap in a compound of a 4d or 5d metal that is really a metal, as many ruthenates and molybdates are.", "The structure was relaxed as a metal's, since r²SCAN leaves it no gap.", "The remaining notes are on the crystal's structure and ground state.", "The Ir ions lie on a symmetry axis and, by a rough count from the net moment, may have their d level partly filled. Uniform strains that split it led to no clearly lower state, but no run started from a Jahn–Teller distortion that alternates from ion to ion. So r²SCAN could have missed a gap that needs such a distortion, or an order of the orbitals or charges."]}, "run_times": {"this_property": ["HSE06 single point with band energies, 3 runs (30 atoms, 50 k-points, spin-polarised): from 3.7 min (bands at 7 k-points) to 4.4 min (bands at 5 k-points) on 32 vCPUs (Intel Xeon), summing to 12 min.", "PBEsol+U single point, 4 runs (30 atoms, 9 k-points, spin-polarised): 13 to 33 s each on 4 vCPUs (Intel Xeon), summing to 85 s.", "PBEsol+U search for the lowest filling of the orbitals (30 atoms, 9 k-points, spin-polarised, light settings): 2.0 min on 4 vCPUs (Intel Xeon).", "Together these used 6.9 vCPU-hours."]}}